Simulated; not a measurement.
{"step": "C2H4* → CH2CH* + H*", "face": "Ir(111)", "about": "Part of a network of reactions for the thermal atomic layer deposition of Ir on itself. The slab was cut from the crystal at rev-vdW-DF2's lattice (a = 3.859 Å), and is 11.1 Å thick, with its lowest 67% of atoms held. In rev-vdW-DF2's tests of this slab with Cl, CO and an adatom, a finer k-mesh than the energies' moved an energy of adsorption by up to 0.02 eV (1.0%), a wider cell (where the site was the same) by 0.05 eV (2.3%), and more held layers by 0.06 eV (2.9%), where the percentages are of those energies' mean size.", "method": "Plane-wave PAW DFT in our DFT code. rev-vdW-DF2 made the structures and vibrations, from starts that learned potentials proposed, and r²SCAN+rVV10, optB88-vdW and RPBE are single points on those structures. optB88-vdW is close kin to rev-vdW-DF2, so their agreement shows little, and RPBE has no dispersion, so it binds large fragments too weakly. A star marks what is adsorbed. Each fragment is alone in its cell on a clean face, where a film that grows is crowded and rough. Energies are electronic, with no zero-point energy unless they say so. The slab is Ir96, with its lowest 64 atoms held, in a cell of 1.03 nm² by 27.5 Å, with a dipole correction. Its k-mesh is 2×2 shifted for structures and 3×3 shifted for energies, which are extrapolated from a Gaussian smearing of 0.2 eV. Each energy had a search for lower electronic states. rev-vdW-DF2's also tested for a magnet, and the other methods have spin only where it found one. Wavenumbers are with the slab held still, so by the reduced mass the stretch of a bond to one of its atoms is too low, by up to about half where that atom is much the lighter. Reactants and products are each at their lowest found, and apart, from runs that aren't among those timed here. Free molecules and solids were relaxed in rev-vdW-DF2 too, in cells and meshes of their own, and each method has one cutoff for them and the slab. Atoms count as bonded within 1.22 times the sum of their covalent radii plus 0.1 Å, and hollows of different stacking aren't told apart.", "search": "The learned potential PET-MAD began 18 scans and 40 guesses with the bonds half made, and refined the lowest, which it also tried at 24 other places. DFT tried 2 of the lowest paths, and a lower one may exist. Moves between sites and conformers are taken to be faster than the step. One calculator jumped between all these structures, which is the likely cause of any warning on its trajectory's energy.", "known_errors": ["Against 15 barriers of small molecules on Ru, Rh, Ir and NiAl, derived from measurements (three are those of functionals that match molecular beams, one of them RPBE), the mean absolute error was 0.41 eV (46% of the mean size) in rev-vdW-DF2, 0.50 (55%) in r²SCAN+rVV10, 0.35 (39%) in optB88-vdW and 0.16 (18%) in RPBE. On average rev-vdW-DF2 put the 7 from the gas 0.56 eV (77%) too low, the 5 splittings on the surface 0.29 eV (31%) too low and the 3 recombinations 0.28 eV (22%) too high. In rev-vdW-DF2, 29 differences between them of over 0.2 eV (0.87 on average) were 58% off, and 86% had the right sign. So rev-vdW-DF2 missed our pass mark (0.2 eV and 25%, with differences under 50% off and 85% right in sign). RPBE met it. Trends between faces are barely tested. No measured case had a halogen, a precursor or a large ligand, or was on Mo or a silicide.", "A random 162 steps were searched again on PET-MAD alone, about three times as hard and from another seed. In rev-vdW-DF2 its top was over 0.1 eV lower (about 14% of a typical barrier) in 24, and that much higher in 11. Only 10 of the lower ones were converged saddles that lead to the products, and those were at most 0.5 eV lower.", "As a test of the program alone, VASP made r²SCAN+rVV10 single points on the same structures for 1099 steps of smaller fragments without spin. Its barriers differed from our DFT code's by a mean 0.004 eV (0.6% of their mean size), and by at most 0.03."], "outcome": "The top is a saddle that was converged on DFT's forces, with a negative curvature along its mode. DFT relaxations from its two sides gave the structures before and after it. Those could stop at 0.05 eV/Å, so either may be a shelf and no true minimum.", "top_above_the_reactants_eV": {"rev-vdW-DF2": 0.28, "r²SCAN+rVV10": 0.2, "optB88-vdW": 0.4, "RPBE": 0.39, "range": "0.20 eV, 63% of their mean size (0.20 eV without RPBE)"}, "top_above_the_free_molecule_eV": {"rev-vdW-DF2": -1.11, "r²SCAN+rVV10": -1.4, "optB88-vdW": -0.95, "RPBE": -0.21, "range": "1.19 eV, 130% of their mean size (0.45 eV without RPBE)", "signs": "agree"}, "reaction_energy_eV": {"rev-vdW-DF2": -0.17, "r²SCAN+rVV10": -0.25, "optB88-vdW": -0.08, "RPBE": -0.06, "range": "0.19 eV, 136% of their mean size (0.17 eV without RPBE)", "signs": "agree"}, "rates": {"about": "By transition-state theory, at kT/h over the highest in free energy of the top and the two sides, with no tunnelling, diffusion or count of equivalent paths. Where two fragments meet, a constant is per site, and is to be multiplied by both coverages. The adsorbate's atoms vibrate harmonically on a rigid slab, with imaginary modes and those under 50 cm⁻¹ raised to that, which understates the entropy of what is loosely bound.", "°C": [200, 300, 400], "forward": {"rev-vdW-DF2_zero_point_change_to_the_top_eV": -0.14, "rev-vdW-DF2_prefactor_over_the_top_at_300_°C_per_s": "2.7e+12", "log10_rate_constant_per_s": {"rev-vdW-DF2": [10.9, 11.2, 11.4], "r²SCAN+rVV10": [11.7, 11.8, 12.0], "optB88-vdW": [9.6, 10.1, 10.5], "RPBE": [9.7, 10.2, 10.5], "range": [2.1, 1.7, 1.5], "range_without_RPBE": [2.1, 1.7, 1.5]}}, "backward": {"rev-vdW-DF2_zero_point_change_to_the_top_eV": 0.0, "rev-vdW-DF2_prefactor_over_the_top_at_300_°C_per_s": "5.6e+12", "log10_rate_constant_per_s": {"rev-vdW-DF2": [8.0, 8.8, 9.4], "r²SCAN+rVV10": [8.0, 8.8, 9.4], "optB88-vdW": [7.6, 8.5, 9.2], "RPBE": [8.0, 8.8, 9.4], "range": [0.4, 0.3, 0.2], "range_without_RPBE": [0.4, 0.3, 0.2]}}, "from_the_gas": {"about": "Of an ideal gas that is trapped at every collision, and then either leaves or takes this step, on 15 sites a nm².", "collisions_per_site_and_s_at_10_Pa": [15000.0, 14000.0, 13000.0], "log10_chance_per_collision": {"rev-vdW-DF2": [0.0, 0.0, 0.0], "r²SCAN+rVV10": [0.0, 0.0, 0.0], "optB88-vdW": [0.0, 0.0, 0.0], "RPBE": [-1.4, -1.8, -2.1], "range": [1.4, 1.8, 2.1], "range_without_RPBE": [0.0, 0.0, 0.0]}}}, "in_rev-vdW-DF2": {"apart": {"C2H4*": "C to 1 Ir (×2)", "CH2CH*": "C to 2 Ir; C to 1 Ir", "H*": "H to 1 Ir"}, "along_the_path": {"before": {"eV_against_the_top_on_the_structures_mesh": -0.09, "parting_C4–H5_Å": 1.18, "bonded": "C to 1 Ir; C to 2 Ir; H to 1 Ir"}, "top": {"eV_against_the_top_on_the_structures_mesh": 0.0, "parting_C4–H5_Å": 1.48, "bonded": "C to 1 Ir; C to 2 Ir; H to 1 Ir"}, "after": {"eV_against_the_top_on_the_structures_mesh": -0.37, "parting_C4–H5_Å": 2.8, "bonded": "C to 1 Ir; C to 2 Ir; H to 2 Ir"}}, "at_the_top": {"bonds_to_the_slab_Å": {"C1–Ir(s)": [2.12], "C4–Ir(s)": [2.1, 2.21], "H5–Ir(s)": [1.66]}, "own_bonds_Å": {"C1–H2": 1.1, "C1–H3": 1.1, "C1–C4": 1.49, "C4–H6": 1.1}, "bader_charge_e": -0.15, "bader_charges_e": {"C1": -0.09, "H2": 0.03, "H3": 0.04, "C4": -0.21, "H5": 0.01, "H6": 0.07}, "work_function_eV": {"clean": 5.75, "with_it": 5.18}, "d_band_centre_of_the_bonded_atoms_when_clean_eV": -2.13, "largest_move_of_a_slab_atom_Å": 0.13, "wavenumbers_cm-1": "682i 202 242 324 494 555 607 707 913 961 1030 1051 1133 1385 1944 2938 2945 3004", "structure_Å": "C1 0.00 0.00 2.08; H2 0.75 0.60 2.62; H3 -0.17 -0.96 2.59; C4 -1.26 0.71 1.75; H5 -0.90 2.15 1.78; H6 -2.01 0.90 2.53; Ir(s) 0.62 -0.28 0.08; Ir(s) -2.17 -0.23 0.10; Ir(s) -0.81 2.14 0.12"}}, "notes": ["No barrier was sought between the gas and its adsorbed state."], "run_times": ["a search for a fragment's poses with the learned potential PET-MAD (102 atoms): 135 s on 16 vCPUs (AMD EPYC).", "a search for a step's saddles with the learned potential PET-MAD (102 atoms): 878 s on 16 vCPUs (AMD EPYC).", "rev-vdW-DF2 search for a saddle and its ends in our DFT code, with the learned potential PET-MAD choosing the steps (102 atoms): 829 s on 16 vCPUs (AMD EPYC).", "rev-vdW-DF2 relaxation of a slab in our DFT code (96 atoms): 58 s on 16 vCPUs (AMD EPYC).", "rev-vdW-DF2 single point on a slab in our DFT code, with a search for lower electronic states, 3 runs (96 to 102 atoms): 30 to 457 s each on 16 vCPUs (AMD EPYC).", "r²SCAN+rVV10 single point on a slab in our DFT code, with a search for lower electronic states, 2 runs (96 to 102 atoms): 179 to 206 s each on 16 vCPUs (AMD EPYC).", "optB88-vdW single point on a slab in our DFT code, with a search for lower electronic states, 2 runs (96 to 102 atoms): 52 to 68 s each on 16 vCPUs (AMD EPYC).", "RPBE single point on a slab in our DFT code, with a search for lower electronic states, 2 runs (96 to 102 atoms): 39 to 55 s each on 16 vCPUs (AMD EPYC).", "rev-vdW-DF2 force constants of an adsorbate by finite differences in our DFT code (102 atoms): 698 s on 16 vCPUs (AMD EPYC)."]}